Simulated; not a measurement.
{"formula": "Ca2RhO4", "space_group": "Cmmm", "property": "plasma frequency and Fermi velocity", "method": {"name": "r²SCAN", "program": "The DFT code and BoltzTraP2 26.3.1", "known_error": "In our tests on 28 metals, its plasma frequencies missed the measured ones by 13% in the median and were mostly too high, most of all in the magnets Fe and FeSn, at 1.7 and 2.6 times the measured."}, "notes": ["BoltzTraP2 interpolated the bands from 16974 irreducible k-points. The sums over the Fermi surface are at 300 K, without spin–orbit coupling, averaged over magnetic domains. The plasma frequency is Drude's, unscreened. All electrons are taken to have one mean free path λ, which isn't calculated. Correlations that make electrons heavier are left out.", "These are the figures of the magnetic order that is given, and can change much with that order.", "The remaining notes are on the crystal's structure and ground state.", "Without a U, r²SCAN can turn an insulating oxide or halide with moments into a metal.", "r²SCAN can give a metal moments that are too large, or that the real one lacks, and can choose the wrong order."], "caution": "Some of these results are doubtful; see the notes after them.", "values": {"plasma_frequency_eV": 0.61, "rms_fermi_velocity_1e5_m_per_s": 1.41, "resistivity_times_mean_free_path_1e-16_ohm_m2": 198, "lowest_plasma_frequency_eV": 0.23, "highest_plasma_frequency_eV": 0.99, "resistivity_times_mean_free_path_along_best_axis_1e-16_ohm_m2": 82.0, "resistivity_times_mean_free_path_along_worst_axis_1e-16_ohm_m2": 958}, "structure": {"cell": {"a": 6.779, "b": 9.112, "c": 3.199}, "sites": [["Ca", "4e", 0.25, 0.25, 0], ["Rh", "2c", 0.5, 0, 0.5], ["O", "4g", 0.3151, 0, 0], ["O", "4j", 0, 0.2772, 0.5]], "relaxed_in": "r²SCAN", "starting_structure": "a calculated one from the Open Quantum Materials Database"}, "ground_state": {"method": "r²SCAN", "program": "dft", "energy_above_hull_meV_per_atom": 25, "magnetic_order": "antiferromagnetic", "kind_of_order_is_decided_in_this_method": false}, "notes_on_the_results": {"notes": ["The plasma frequency is 0.99 eV along c, 0.31 along b and 0.23 along a, with a root mean square of 0.61. On their own k-mesh, these sums have 0.10 states per eV and atom at the Fermi level.", "The resistivity times λ is 82.0 × 10⁻¹⁶ Ω m² along c, 532 along b and 958 along a, with a harmonic mean of 198.", "A plasma frequency under 0.2 eV may be mostly the k-mesh's noise.", "In this method it has few carriers, whose number rests on a slight overlap of the bands, so these figures are only rough.", "The remaining notes are on the crystal's structure and ground state.", "The magnetic order is undecided, since the lowest states are too close to rank with confidence.", "The ground state leaves out spin–orbit coupling, which is strong on Rh, and can change or remove the moments, and with them the order and any gap."]}, "run_times": {"this_property": ["r²SCAN single point with band energies, 43 runs (14 atoms, 512 k-points, spin-polarised): from 30 s (bands at 320 k-points) to 57 s (bands at 738 k-points) on 16 vCPUs (AMD EPYC), summing to 31 min.", "BoltzTraP2, band interpolation and Boltzmann transport, 4 runs (14 atoms, 8 bands): from 3 s (117 irreducible k-points) to 23 s (2,128 irreducible k-points) on 4 vCPUs (Intel Xeon), summing to 35 s.", "BoltzTraP2, band interpolation and Boltzmann transport, 2 runs (14 atoms, 8 bands): 1.8 min (5,910 irreducible k-points) and 13 min (16,974 irreducible k-points) on 32 vCPUs (AMD EPYC).", "Together these used 16 vCPU-hours."]}}